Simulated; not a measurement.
{"property": "XPS core-level shifts at a defect", "host": "4H-SiC", "formula": "SiC", "space_group": "P6_3mc", "defect": "Ga on a site of Si next to P on a site of C", "symbol": "Ga_Si–P_C(0)", "charge": 0, "series": ["Core-level shifts of P in 4H-SiC", "Core-level shifts of Ga in 4H-SiC", "Core-level shifts of the host's atoms around a guest on a site of Si next to P on a site of C in 4H-SiC"], "method": "Every value is calculated by DFT, and not measured, in the plane-wave PAW program VASP 6.6.1. The cell has 160 sites, on a lattice from r²SCAN in our DFT code, with one mean-value k-point, a cutoff of 410 eV, a finer grid for the density than usual and the PAW files C, Ga_d_GW, P_GW and Si_GW. The start is the lowest state of this charge in an earlier search of many sites, shapes and spins, in r²SCAN and HSE06. Its relaxation is in the meta-GGA r²SCAN, as a closed shell. That state's bonds, charges and core levels are used to choose at most three atoms, within 5.5 Å of the defect. On that structure, r²SCAN, the screened hybrid HSE06 and the GGA PBEsol give each one's binding energy as the difference of two total energies (ΔSCF), without and with a whole core hole. Its electron leaves the cell, the valence electrons relax, and the atoms and the other core electrons are held. The hole has no spin, and there is no spin–orbit coupling. Such an energy holds a constant of the PAW file, so only its shift is given, from a reference in the same supercell. Our own code aligns each cell with the perfect one by its far atoms' core levels, and takes out the potential of a charged defect's images, as Kumagai and Oba's point charges (Phys. Rev. B 89, 195205) in the crystal's calculated static permittivity. Bader charges are from critic2, with the smooth valence density summed in the whole density's basins, so they can differ from all-electron ones. The warm-ups start from neutral atoms' density, which in a charged cell draws a harmless warning from VASP's mixer (BRMIX).", "definitions": "A positive shift is to a higher binding energy. It's that between two peaks of one sample, with one Fermi level, in the limit of few defects. A defect that moves the Fermi level also moves all the peaks together, which isn't counted. A charged defect's own potential is counted, with no screening by free carriers or by a nearby defect of the other sign. The initial-state part is from the Kohn–Sham core level in the ground state, and the screening part is the rest, which is negative where the electrons screen the hole better than at the reference. The final state is the one that an SCF with a closed shell reached, and there are no satellites, widths or intensities. Few atoms lie beside a dilute defect, so a shift doesn't show that its peak could be seen. A small v is a vacancy.", "lab_check": "This method missed its lab check, whose mark was a mean miss of 25%. On 36 shifts of a host's atom with one or two known bonds changed, r²SCAN's mean miss was 0.63 eV, or 56% of the measured shifts' mean size (59% in HSE06 and 52% in PBEsol). Of the 34 that were measured at 0.3 eV or more, it gave 33 the right sign and 1 almost no shift, but it gave the smaller shift of Si–H in silicon the wrong sign. All are lines of O, C, Si, Ge or As, so no metal's line was checked, and none was measured at a lone defect in a bulk crystal. They are of the same bond at a surface, at an interface or in a film, where its strain, screening and charge differ. Our shift was too large in 13 of the 14 where our defect was charged (mostly O–H), and too small in 15 of the 22 where it was neutral. On 6 shifts between two forms of a guest, mostly in heavily doped or implanted samples, r²SCAN's mean miss was 2.55 eV (89%), with every sign right. Most of that miss is from two shifts in SiO₂ between forms of opposite charge, which it made about 2.5 times too large.", "known_error": "In our tests in r²SCAN, a cell about twice as large moved 35 shifts at 16 charged defects by a mean 0.02 eV (1.5% of their mean size) and at most 0.08, and 12 shifts at 6 neutral ones by a mean 0.04 eV (6%) and at most 0.15, at a deep defect in silicon. A cutoff of 600 eV with harder PAW files for the light elements moved 20 shifts by a mean 0.01 eV (0.7%). Like atoms' core levels in the perfect cells differ by up to 0.04 eV, and mostly by under 0.01, so a shift of under 0.1 eV means little. Searching 61 defects again, with three times the random moves, found a lower state at 7 of their 183 stable charges (4%).", "notes": ["In our tests on a few gas molecules, the frozen core of this PAW file for P made P 2p shifts about 8% larger than all-electron ΔSCF's in PySCF."], "lines": [{"line": "P 2p", "atom": "P1", "which": "the defect's own P", "neighbours_in_r²SCAN": "3 Si at 2.12 to 2.13 Å and 1 Ga at 2.20 Å", "Bader_charge_in_r²SCAN_e": -1.85, "against": "the line of P_Si(+1) in the same crystal", "shift_eV": {"r²SCAN": -3.85, "HSE06": -3.92, "PBEsol": -3.6}, "agreement_between_methods": "The three methods agree on the sign. They span 0.32 eV, or 8% of their mean size.", "parts_in_r²SCAN_eV": {"initial_state": -3.74, "screening": -0.11}, "alignment_and_images_included_in_r²SCAN_eV": -0.29, "reference_sites_in_r²SCAN": [{"neighbours": "4 C at 1.82 Å", "Bader_charge_e": 2.38}]}, {"line": "Ga 2p", "atom": "Ga2", "which": "the defect's own Ga", "neighbours_in_r²SCAN": "3 C at 1.96 to 1.97 Å and 1 P at 2.20 Å", "Bader_charge_in_r²SCAN_e": 1.15, "against": "the line of Ga_Si(-1) in the same crystal", "shift_eV": {"r²SCAN": 0.59, "HSE06": 0.59, "PBEsol": 0.58}, "agreement_between_methods": "The three methods agree on the sign. They span 0.01 eV, or 2% of their mean size.", "parts_in_r²SCAN_eV": {"initial_state": 0.73, "screening": -0.14}, "alignment_and_images_included_in_r²SCAN_eV": 0.4, "reference_sites_in_r²SCAN": [{"neighbours": "4 C at 2.00 to 2.01 Å", "Bader_charge_e": 1.25}]}, {"line": "C 1s", "atom": "C4", "which": "the C whose bonds the defect changes most, or one of several such, which is on or near a site of its own, 2.0 Å from the nearest part of the defect", "neighbours_in_r²SCAN": "3 Si at 1.84 to 1.85 Å and 1 Ga at 1.97 Å", "Bader_charge_in_r²SCAN_e": -2.53, "against": "the line of C on the same kind of site in the perfect crystal", "shift_eV": {"r²SCAN": -0.5, "HSE06": -0.51, "PBEsol": -0.45}, "shift_from_the_mean_line_of_all_its_sites_eV": {"r²SCAN": -0.47, "HSE06": -0.48, "PBEsol": -0.42}, "agreement_between_methods": "The three methods agree on the sign. They span 0.06 eV, or 12% of their mean size.", "parts_in_r²SCAN_eV": {"initial_state": -0.41, "screening": -0.09}, "alignment_and_images_included_in_r²SCAN_eV": 0.05, "reference_sites_in_r²SCAN": [{"share": 0.5, "neighbours": "4 Si at 1.88 to 1.90 Å", "Bader_charge_e": -2.77, "shift_from_the_mean_eV": -0.03}, {"is_this_atom's": true, "share": 0.5, "neighbours": "4 Si at 1.89 Å", "Bader_charge_e": -2.77, "shift_from_the_mean_eV": 0.03}]}], "structure_in_r²SCAN": {"shape": "One P lies on a 4-fold site of C, with 3 Si at 2.12 to 2.13 Å and 1 Ga at 2.20 Å. One Ga lies on a 4-fold site of Si, with 3 C at 1.96 to 1.97 Å and 1 P at 2.20 Å. Those two atoms are 2.20 Å apart. The site of C that holds P is of kind 2 of 2, which has 4 Si at 1.89 Å in the perfect crystal. The site of Si that holds Ga is of kind 2 of 2, which has 4 C at 1.89 to 1.90 Å in the perfect crystal.", "largest_force_eV_per_Å": 0.03, "triplet_above_the_closed_shell_at_this_structure_and_k_point_eV": 2.94, "nearest_and_most_shifted_atoms": {"columns": "atom, x, y and z (Å from the defect's middle), Bader charge (e), and initial-state shift (eV; C 1s, Ga 2p, P 2p and Si 2p) from its own site in the perfect crystal, or for one of the defect's own atoms from its reference", "rows": ["P1 0.003 1.033 -0.382 -1.85 -3.74", "Ga2 -0.003 -1.033 0.382 +1.15 +0.73", "C3 1.661 -1.728 -0.396 -2.54 -0.44", "C4 -1.665 -1.737 -0.394 -2.53 -0.41", "C5 0.000 -0.780 2.334 -2.53 -0.38", "Si6 -1.730 2.015 0.357 +2.71 -0.01", "Si7 1.734 2.022 0.357 +2.71 +0.01", "Si8 0.000 1.022 -2.512 +2.73 +0.06", "Si9 1.571 -3.440 0.269 +2.78 -0.22", "Si10 -1.574 -3.453 0.268 +2.78 -0.20", "Si11 -1.543 -1.655 2.837 +2.79 -0.17", "Si12 1.544 -1.652 2.839 +2.79 -0.17", "Si13 -3.095 -0.781 0.282 +2.78 -0.11", "Si14 3.095 -0.778 0.282 +2.77 -0.11", "C15 -1.565 3.723 -0.351 -2.78 +0.07", "C16 0.000 2.834 -2.922 -2.77 +0.11", "C17 3.091 -4.326 -0.355 -2.79 -0.18"]}, "references": {"Ga_Si(-1)": "One Ga lies on a 4-fold site of Si, with 4 C at 2.00 to 2.01 Å. The site of Si that holds Ga is of kind 2 of 2, which has 4 C at 1.89 to 1.90 Å in the perfect crystal.", "P_Si(+1)": "One P lies on a 4-fold site of Si, with 4 C at 1.82 Å. The site of Si that holds P is of kind 1 of 2, which has 4 C at 1.88 to 1.89 Å in the perfect crystal."}, "primitive_cell_Å": ["3.0779 0.0000 0.0000", "-1.5390 2.6655 0.0000", "0.0000 0.0000 10.0772"], "supercell_matrix": [[0, 4, 0], [2, -1, -1], [-5, -2, 0]], "nearest_image_Å": 12.3}, "run_times": ["r²SCAN relaxation in VASP, with core levels and a triplet's single point, 3 runs (160 atoms): 336 to 405 s each on 16 vCPUs (AMD EPYC, Intel Xeon).", "r²SCAN relaxation of the perfect cell in VASP, with core levels (160 atoms): 178 s on 16 vCPUs (AMD EPYC).", "r²SCAN single point in VASP, and its Bader charges in critic2, 4 runs (160 atoms): 277 to 429 s each on 16 vCPUs (AMD EPYC, Intel Xeon).", "r²SCAN single points without a core hole and with each, in VASP, from a semilocal warm-up, 4 runs (160 atoms): 264 to 649 s each on 16 vCPUs (AMD EPYC, Intel Xeon).", "HSE06 single point without a core hole, in VASP, from a semilocal warm-up, 4 runs (160 atoms): 517 to 788 s each on 16 vCPUs (AMD EPYC, Intel Xeon).", "HSE06 single point with a core hole, in VASP, from a semilocal warm-up, 7 runs (160 atoms): 390 to 857 s each on 16 vCPUs (AMD EPYC, Intel Xeon).", "PBEsol single points without a core hole and with each, in VASP, from a semilocal warm-up, 4 runs (160 atoms): 139 to 465 s each on 16 vCPUs (AMD EPYC, Intel Xeon).", "PBEsol single point without a core hole, in VASP, from a semilocal warm-up (160 atoms): 79 s on 16 vCPUs (AMD EPYC)."]}